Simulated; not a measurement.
{"formula": "Ag2Te3S", "space_group": "Cc", "property": "effective masses", "method": {"name": "r²SCAN+rVV10 without spin–orbit coupling or phonons, as the bare bands' conductivity masses, averaged over each edge's carriers at 300 K", "program": "The DFT code and BoltzTraP2 26.3.1", "known_error": "Our tests don't cover masses that fail their checks, or that are from a gap under 0.1 eV."}, "notes": ["The remaining notes are on the crystal's structure and ground state.", "r²SCAN+rVV10 puts Cu's and Ag's filled d levels too high, so such a compound's gap is typically 0.6 to 1.1 eV too narrow, and can close."], "caution": "Some of these results are doubtful; see the notes after them.", "values": {"electron_mass_mₑ": null, "hole_mass_mₑ": null}, "structure": {"cell": {"a": 7.32, "b": 12.256, "c": 8.227, "beta": 122.02}, "sites": [["Ag", "4a", 0, 0.0078, 0], ["Ag", "4a", -0.0483, 0.34, 0.4839], ["Te", "4a", 0.4309, 0.3541, 0.2042], ["Te", "4a", 0.4284, 0.3169, 0.723], ["Te", "4a", 0.4632, 0.1508, 0.4978], ["S", "4a", 0.4258, 0.0025, 0.1638]], "relaxed_in": "r²SCAN+rVV10", "starting_structure": "a calculated one from the Open Quantum Materials Database"}, "ground_state": {"method": "r²SCAN+rVV10", "program": "dft", "energy_above_hull_meV_per_atom": 50, "magnetic_order": "none"}, "notes_on_the_results": {"notes": ["Carrier masses, by BoltzTraP2 on the DFT code's bands in r²SCAN+rVV10 without spin–orbit coupling, whose gap is 0.06 eV. They are averaged over the carriers in all of a band edge's valleys at 300 K, with one relaxation time. Below, k is in the reciprocal axes of the conventional cell. The figures in these notes are only a guide, and aren't given as values.", "Electrons, whose edge lies at a point near k = (0.56, 0, −0.65): 0.17 mₑ at 3° from c, 0.42 along b and 0.63 at 3° from the normal to the bc plane, with a harmonic mean of 0.31. Their density-of-states mass, with all bands and valleys, is 0.55 mₑ. At the edge's own wavevector, the next band lies 0.66 eV higher. Among the states within 0.1 eV of the edge, that vertical distance falls to about 0.40 eV.", "Holes, whose edge lies at the zone-boundary point k = (0, 1, 0): 0.17 mₑ at 10° from a, 0.48 at 10° from the normal to the ab plane and 0.71 along b, with a harmonic mean of 0.32. Their density-of-states mass, with all bands and valleys, is 0.48 mₑ. At the edge's own wavevector, the next band lies 0.04 eV lower. Among the states within 0.1 eV of the edge, that vertical distance is no smaller.", "With a gap under 0.1 eV the masses are unsure, since a slight error in the levels could close it, or change a light mass greatly.", "The remaining notes are on the crystal's structure and ground state.", "The crystal's relaxation moved far from the starting structure."]}, "run_times": {"this_property": ["r²SCAN+rVV10 single point with band energies, 6 runs (12 atoms, 84 k-points): from 16 s (bands at 55 k-points) to 58 s (bands at 320 k-points) on 16 vCPUs (AMD EPYC), summing to 4.3 min.", "r²SCAN+rVV10 single point with band energies (12 atoms, 84 k-points, bands at 2 k-points): 29 s on 4 vCPUs (AMD EPYC).", "BoltzTraP2, band interpolation and Boltzmann transport (12 atoms, 4 bands, 717 irreducible k-points): 34 s on 4 vCPUs (AMD EPYC).", "Together these used 74 vCPU-minutes."]}}